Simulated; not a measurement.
{"material": "amorphous La₂Hf₂O₇", "defect": "Pb in place of Hf", "method": "These results are calculated by density functional theory, in the hybrid HSE06 unless a key names another functional. The film is modelled by 6 periodic cells, with no surface, which were chosen from 8 for a low energy and a wide gap. First the learned potential PET-MAD-S 1.6 quenched them from the melt at about 80 K/ps, with springs to keep hot anions from pairing. r²SCAN then aged each by keeping whichever of over 100 local disturbances lowered it, and r²SCAN+rVV10 relaxed it to zero stress. Plain r²SCAN then relaxed its atoms once more. Each site is a random Hf atom of a cell. The film only relaxes about the defect, and isn't melted or annealed with it, so an impurity that was there during growth may be bonded otherwise. Our plane-wave PAW DFT code relaxed each charge at fixed volume and spin, first in r²SCAN (500 eV) from distorted starts and from the neighbouring charges' structures, and then in HSE06 (450 eV) from the best of those, at Γ. Spin–orbit coupling and zero-point motion are left out. Charged cells have Kumagai and Oba's correction, and vertical levels that of Gake et al., both in our own code, with the film's dielectric constants from perturbation theory in r²SCAN, at Γ in one to three of its cells.", "known_error": "In our tests, mostly on vacancies, H and main-group guests in oxides and nitrides, a site's thermodynamic level in HSE06 moved by 0.05 eV in VASP at the same structures (root mean square), by 0.2 in a cell four times as large, and by 0.2 with 60% more starts, which moved a mean of six sites by 0.1. Most hardly moved, and a few by 1 eV or more. Those starts moved HSE06's vertical levels by 0.4 eV, and formation energies in both HSE06 and r²SCAN by 0.2, apart from two sites in Si₃N₄. Where we compared them, HSE06's gaps of such cells lay from about 1.5 eV under measured ones (SiO₂ and AlN) to about 1 over (Nb₂O₅), so whether a level near an edge is in a real film's gap isn't settled.", "check_against_measurements": "In HSE06, eleven vertical levels in amorphous oxides were 0.9 eV from measured absorption, photoemission and detrapping energies (root mean square), which misses our bar of 0.6, though an absorption also has the attraction that these leave out. The error in a change was 1.2 eV, against 2.1 for predicting none. HSE06's thermodynamic levels in two silicate glasses failed against redox potentials in melts: under 80% of pairs were in order, and changes were worse than predicting none. A melt compensates each charge and these cells don't, and the errors follow the defect's charge, by about 1 eV for each unit.", "definitions": "A level is the Fermi level at which two relaxed charges are equal in energy, whatever barrier lies between them. A vertical level keeps the atoms of its first charge, and has no attraction between electron and hole. Each method's edges are its own highest filled and lowest empty levels of the same cell with nothing added. They can be tail states, and they and the film's own traps can lie on the miscoordinated atoms that a fast quench leaves. U is the level at which a charge gains an electron less that at which it loses one. It is given only at sites where every carrier is on or beside the defect, and the spin on the Pb changes in both steps with no bond between anions made or broken, so its mean needn't be the difference of the mean levels. A carrier counts as spread if under about half of it lies in a sphere of 15 atoms' volume. So small a cell can't hold a shallow, hydrogen-like state. A state with no unpaired electron is spin-restricted. Each method has its own state of each charge, which is the lowest that it found, except that one with a spread carrier has to be 0.7 eV lower to count, and one with a carrier trapped elsewhere 0.5 eV. Charges that weren't tried can be lower, as the film itself can trap further carriers. A bond is any contact within 0.45 Å of the covalent radii's sum that no third atom bridges at over 80°. Formation energies have the Fermi level at the method's own valence edge, and exchange atoms with fcc Pb and hcp Hf. They leave out what the glass itself gained, where undoing the defect shows a gain. If the Pb held all the change, its formal valence would be the charge plus 4. An atom's spin or share is that in its Voronoi cell.", "charges_tried": ["+1", "0", "−1", "−2"], "site": "2 of 6", "place_angstrom": [7.69, -0.51, 4.3], "bonds_of_the_Hf_that_was_there_in_r2scan": "O at 1.97, O at 1.99, O at 2.04, O at 2.14, O at 2.29, O at 2.31 Å", "the_host_cells_atoms_by_number_of_bonds_in_r2scan": {"Hf": {"5": 1, "6": 17, "7": 2}, "La": {"6": 1, "7": 10, "8": 9}, "O": {"3": 13, "4": 55, "5": 2}}, "structure_before_relaxing_made_from_the_r2scan_host": {"lattice_angstrom": [[11.857, -0.414, -0.099], [-0.416, 11.596, -0.217], [-0.102, -0.222, 11.508]], "positions_angstrom": {"Hf1": [1.47, 8.93, 4.31], "Hf2": [7.55, 11.41, 9.26], "Hf3": [2.29, 0.39, 5.08], "Hf4": [8.25, 9.56, 6.83], "Hf5": [4.91, 8.23, 5.99], "Hf6": [11.11, 3.63, 7.07], "Hf7": [2.68, 2.45, 7.59], "Hf8": [8.72, 3.78, 10.34], "Hf9": [5.84, 8.78, 2.05], "Hf10": [3.91, 6.33, 3.32], "Hf11": [2.47, 0.66, 10.66], "Hf12": [2.04, 5.89, 6.21], "Hf13": [1.35, 3.38, 4.1], "Hf14": [3.97, 5.89, 11.33], "Hf15": [1.48, 6.65, 9.42], "Hf16": [10.89, 9.5, 9.53], "Hf17": [10.26, 7.0, 11.41], "Hf18": [4.22, 3.43, 1.7], "Hf19": [9.77, 8.72, 3.21], "La20": [5.21, -0.06, 6.84], "La21": [10.74, 7.18, 7.08], "La22": [10.96, 1.38, 10.07], "La23": [7.7, 6.03, 5.31], "La24": [7.95, 2.4, 7.23], "La25": [4.32, 0.1, 2.28], "La26": [1.73, 8.95, 0.97], "La27": [7.31, 5.66, 1.47], "La28": [10.96, 5.64, 3.89], "La29": [11.07, 0.12, 6.3], "La30": [4.85, 9.31, 10.22], "La31": [5.19, 2.8, 4.82], "La32": [0.51, 0.69, 2.02], "La33": [8.5, 10.74, 0.86], "La34": [9.25, 2.46, 13.62], "La35": [2.11, 9.68, 7.72], "La36": [7.42, 7.18, 9.24], "La37": [0.96, 4.46, 0.63], "La38": [5.74, 2.06, 10.44], "La39": [5.1, 4.9, 7.87], "O40": [9.47, 7.31, 1.72], "O41": [0.18, 6.56, 11.34], "O42": [2.83, 4.45, 7.37], "O43": [2.36, 5.15, 4.14], "O44": [7.68, 3.36, 12.08], "O45": [3.18, 9.29, 5.47], "O46": [6.01, 6.85, 7.01], "O47": [8.44, 7.58, 7.09], "O48": [0.46, 4.56, 5.57], "O49": [6.06, 12.42, 8.31], "O50": [9.37, 10.76, 10.06], "O51": [0.77, 7.41, 5.57], "O52": [10.29, 9.56, 7.52], "O53": [0.75, -0.14, 9.64], "O54": [4.74, 2.51, 7.17], "O55": [2.75, 0.4, 7.08], "O56": [2.85, 7.63, 10.77], "O57": [10.05, 2.2, 6.11], "O58": [8.96, -0.02, 7.62], "O59": [8.43, 0.64, 2.88], "O60": [0.64, 10.4, 5.58], "O61": [9.88, 5.11, 6.14], "O62": [6.47, 9.71, 5.75], "O63": [8.68, 4.9, 3.2], "O64": [0.57, 1.38, 4.38], "O65": [9.73, 7.69, 9.58], "O66": [5.12, 4.34, 0.11], "O67": [0.5, 8.48, 9.04], "O68": [8.51, 1.71, 10.03], "O69": [-0.65, 9.48, 0.07], "O70": [7.18, 9.48, 8.64], "O71": [-0.2, 3.97, 2.82], "O72": [-0.09, 8.36, 3.09], "O73": [9.03, 10.28, 4.98], "O74": [2.38, 5.06, 10.33], "O75": [3.85, 6.52, 5.47], "O76": [6.32, 11.29, 10.86], "O77": [8.59, 5.75, 10.93], "O78": [9.68, 7.43, 4.75], "O79": [12.14, 5.31, 7.94], "O80": [10.36, 10.38, 2.35], "O81": [3.57, -0.82, 9.81], "O82": [5.65, 10.54, 3.06], "O83": [0.52, 2.46, 7.78], "O84": [4.5, 9.31, 7.7], "O85": [6.87, 8.73, 0.28], "O86": [2.62, 2.49, 5.44], "O87": [9.87, 3.48, 8.65], "O88": [2.58, 7.15, 7.83], "O89": [4.27, 9.59, 1.01], "O90": [10.33, 0.79, 12.39], "O91": [1.82, 11.26, 0.56], "O92": [6.94, 0.99, 5.46], "O93": [1.8, 10.71, 3.19], "O94": [10.45, 3.43, 11.41], "O95": [7.0, 3.92, 9.13], "O96": [7.82, 9.27, 2.79], "O97": [5.08, 6.91, 1.48], "O98": [4.06, 1.74, 0.41], "O99": [5.15, 4.68, 3.15], "O100": [6.73, 4.14, 6.11], "O101": [5.57, 7.63, 3.92], "O102": [2.45, 2.71, 2.51], "O103": [5.44, 2.16, 2.59], "O104": [2.64, 7.91, 2.95], "O105": [3.31, 2.07, 9.43], "O106": [3.05, 5.3, 1.53], "O107": [5.27, 6.45, 9.89], "O108": [12.99, 1.82, -0.18], "O109": [3.8, 12.15, 4.46], "Pb110": [7.69, -0.51, 4.3]}}, "gap_in_hse06_ev": 5.18, "gap_in_r2scan_ev": 4.05, "levels": [{"charges": "+1/0", "above_valence_edge_in_hse06_ev": 0.28, "below_conduction_edge_in_hse06_ev": 4.91, "above_valence_edge_in_r2scan_ev": -0.37, "notes_on_hse06": ["Here the spin changes on the atoms beside the Pb, and hardly on the Pb itself."]}, {"charges": "0/−1", "above_valence_edge_in_hse06_ev": 2.37, "below_conduction_edge_in_hse06_ev": 2.81, "above_valence_edge_in_r2scan_ev": 1.5}, {"charges": "−1/−2", "above_valence_edge_in_hse06_ev": 1.9, "below_conduction_edge_in_hse06_ev": 3.28, "above_valence_edge_in_r2scan_ev": 1.26}, {"charges": "0/−2", "above_valence_edge_in_hse06_ev": 2.14, "below_conduction_edge_in_hse06_ev": 3.05, "above_valence_edge_in_r2scan_ev": 1.38}], "vertical_levels": [{"from_charge": "+1", "to_charge": "0", "above_valence_edge_in_hse06_ev": 2.06, "below_conduction_edge_in_hse06_ev": 3.13}, {"from_charge": "0", "to_charge": "−1", "above_valence_edge_in_hse06_ev": 3.82, "below_conduction_edge_in_hse06_ev": 1.37}, {"from_charge": "−1", "to_charge": "0", "above_valence_edge_in_hse06_ev": 1.03, "below_conduction_edge_in_hse06_ev": 4.15}, {"from_charge": "−1", "to_charge": "−2", "above_valence_edge_in_hse06_ev": 3.24, "below_conduction_edge_in_hse06_ev": 1.94}, {"from_charge": "−2", "to_charge": "−1", "above_valence_edge_in_hse06_ev": 0.64, "below_conduction_edge_in_hse06_ev": 4.54}], "u_by_charge_in_hse06_ev": {"−1": -0.47}, "gained_by_the_glass_itself_in_hse06_ev": 0.08, "gained_by_the_glass_itself_in_r2scan_ev": 0.02, "states_in_hse06": [{"charge": "+1", "unpaired_electrons": 1, "carriers": "on or beside the defect", "lowest_of_the_charges_tried_at_fermi_levels": "below 0.28 eV", "formation_energy_in_r2scan_ev": 8.5, "correction_included_in_hse06_ev": 0.05, "bonds_of_the_added_Pb": "O at 2.05, O at 2.07, O at 2.13, O at 2.13, O at 2.25 Å", "atoms_with_most_spin": [{"atom": "O59", "spin": 0.67, "from_the_added_atom_angstrom": 2.1, "bonds": "Pb at 2.13, La at 2.44, La at 2.62 Å"}, {"atom": "O80", "spin": 0.32, "from_the_added_atom_angstrom": 3.0, "bonds": "Hf at 2.02, La at 2.25, La at 2.44 Å"}], "other_minima": [{"uncorrected_energy_over_this_in_hse06_ev": -0.4, "unpaired_electrons": 1, "carriers": "some trapped elsewhere in the film"}, {"uncorrected_energy_over_this_in_hse06_ev": -0.19, "unpaired_electrons": 1, "carriers": "some trapped elsewhere in the film"}], "unpaired_electrons_tried_in_either_method": [1], "starts": {"HSE06": 4, "r²SCAN": 27}, "largest_force_ev_per_angstrom": 0.044, "relaxed_positions_of_atoms_that_moved_over_0.15_angstrom": {"Hf2": [7.53, 11.49, 9.1], "Hf5": [4.71, 8.3, 5.95], "Hf10": [3.76, 6.37, 3.29], "Hf11": [2.4, 0.67, 10.8], "Hf19": [9.51, 8.48, 3.21], "La24": [7.97, 2.64, 7.16], "La26": [1.88, 8.99, 0.86], "La27": [7.42, 5.66, 1.62], "La28": [10.89, 5.44, 4.01], "La32": [0.15, -0.03, 2.28], "La33": [8.0, 11.09, 0.68], "La34": [9.49, 2.53, 13.52], "La38": [5.58, 2.12, 10.24], "La39": [5.05, 5.07, 7.77], "O40": [9.95, 6.97, 1.85], "O45": [2.98, 9.34, 5.5], "O46": [5.96, 6.99, 6.9], "O49": [6.17, 12.63, 8.17], "O51": [0.66, 7.37, 5.46], "O58": [8.88, -0.08, 7.49], "O59": [8.99, 0.69, 3.16], "O60": [0.61, 10.52, 5.67], "O63": [8.72, 4.77, 3.31], "O72": [-0.32, 9.29, 3.15], "O73": [8.96, 10.05, 4.94], "O76": [6.11, 11.35, 10.59], "O80": [9.33, 10.28, 2.3], "O81": [3.41, -0.95, 10.01], "O82": [6.25, 10.68, 2.57], "O84": [4.41, 9.48, 7.68], "O85": [6.94, 8.91, 0.3], "O90": [10.42, 0.66, 12.45], "O91": [1.7, 11.35, 0.73], "O92": [6.93, 1.25, 5.45], "O96": [7.56, 7.79, 2.97], "O100": [6.65, 4.27, 6.08], "O101": [5.0, 8.01, 3.86], "O102": [2.62, 2.77, 2.58], "O104": [2.23, 7.79, 2.89], "O108": [13.07, 2.0, -0.35], "Pb110": [7.72, -0.39, 4.49]}}, {"charge": "0", "unpaired_electrons": 0, "lowest_of_the_charges_tried_at_fermi_levels": "above 0.28 eV and below 2.14 eV", "formation_energy_in_r2scan_ev": 8.13, "bonds_of_the_added_Pb": "O at 2.06, O at 2.08, O at 2.09, O at 2.18, O at 2.27 Å", "unpaired_electrons_tried_in_either_method": [0], "starts": {"HSE06": 1, "r²SCAN": 14}, "largest_force_ev_per_angstrom": 0.032, "relaxed_positions_of_atoms_that_moved_over_0.15_angstrom": {"Hf1": [1.24, 8.98, 4.31], "Hf2": [7.62, 11.46, 9.06], "Hf4": [8.05, 9.3, 6.86], "Hf5": [4.65, 8.34, 5.85], "Hf6": [11.24, 3.5, 7.19], "Hf9": [5.84, 8.59, 1.97], "Hf10": [3.65, 6.36, 3.24], "Hf13": [1.37, 3.2, 4.07], "Hf17": [10.34, 7.2, 11.72], "Hf19": [9.48, 8.33, 3.19], "La20": [5.28, 0.07, 6.93], "La21": [10.66, 7.04, 7.08], "La24": [8.05, 2.65, 7.23], "La26": [2.0, 9.01, 0.79], "La27": [7.18, 5.35, 1.67], "La28": [10.83, 5.27, 4.02], "La29": [10.87, -0.21, 5.97], "La32": [0.26, -0.07, 2.18], "La33": [8.16, 10.85, 0.72], "La34": [9.43, 2.32, 13.56], "La36": [7.51, 7.12, 9.59], "La37": [0.88, 4.6, 0.59], "La39": [5.13, 5.05, 7.77], "O40": [10.44, 6.79, 2.16], "O41": [0.17, 6.64, 11.21], "O44": [7.73, 3.15, 12.03], "O45": [2.88, 9.37, 5.47], "O46": [5.88, 6.97, 6.66], "O47": [8.36, 7.34, 7.27], "O48": [0.47, 4.35, 5.6], "O49": [6.17, 12.64, 8.26], "O51": [0.59, 7.33, 5.43], "O52": [10.12, 9.43, 7.46], "O55": [2.93, 0.42, 7.16], "O56": [2.93, 7.61, 10.63], "O57": [10.18, 1.96, 6.4], "O58": [8.72, -0.26, 7.33], "O59": [9.1, 0.44, 3.16], "O60": [0.62, 10.54, 5.78], "O61": [9.81, 4.84, 6.22], "O62": [6.3, 9.78, 5.67], "O63": [8.63, 4.56, 3.25], "O64": [0.6, 1.19, 4.31], "O65": [9.68, 7.82, 9.88], "O67": [0.38, 8.45, 8.89], "O68": [8.66, 1.71, 9.87], "O69": [-0.23, 9.58, 0.04], "O71": [-0.16, 3.81, 2.82], "O72": [-0.53, 9.63, 3.45], "O73": [8.82, 9.81, 4.79], "O75": [3.63, 6.6, 5.35], "O76": [6.34, 11.32, 10.66], "O77": [8.72, 5.75, 11.25], "O78": [9.66, 7.17, 4.82], "O80": [9.44, 9.09, 1.3], "O81": [3.46, -0.94, 10.03], "O82": [6.32, 10.55, 2.51], "O83": [0.71, 2.56, 8.08], "O84": [4.4, 9.47, 7.62], "O85": [6.79, 8.71, 0.12], "O86": [2.56, 2.39, 5.54], "O87": [10.04, 3.6, 8.8], "O90": [10.43, 0.5, 12.43], "O91": [1.85, 11.42, 0.76], "O92": [6.95, 1.28, 5.47], "O93": [1.93, 10.69, 3.27], "O94": [10.46, 3.26, 11.54], "O95": [7.17, 4.1, 9.16], "O96": [7.53, 7.55, 2.85], "O97": [4.89, 6.89, 1.4], "O101": [4.92, 8.04, 3.76], "O102": [2.75, 2.55, 2.77], "O103": [5.59, 2.23, 2.63], "O104": [2.09, 7.78, 2.86], "O105": [3.49, 1.96, 9.48], "O108": [13.13, 2.02, -0.26], "Pb110": [7.69, -0.35, 4.46]}}, {"charge": "−1", "unpaired_electrons": 1, "carriers": "on or beside the defect", "formation_energy_in_r2scan_ev": 9.63, "correction_included_in_hse06_ev": 0.05, "bonds_of_the_added_Pb": "O at 2.14, O at 2.18, O at 2.22, O at 2.37 Å", "atoms_with_most_spin": [{"atom": "O92", "spin": 0.26, "from_the_added_atom_angstrom": 2.2, "bonds": "Pb at 2.22, La at 2.37, La at 2.40, La at 2.50 Å"}, {"atom": "Pb110", "spin": 0.26}, {"atom": "O59", "spin": 0.16, "from_the_added_atom_angstrom": 2.1, "bonds": "Pb at 2.14, La at 2.39, La at 2.56, La at 3.07 Å"}, {"atom": "O82", "spin": 0.11, "from_the_added_atom_angstrom": 2.2, "bonds": "Hf at 2.06, Pb at 2.18, La at 2.51, La at 2.65 Å"}], "unpaired_electrons_tried_in_either_method": [1], "starts": {"HSE06": 1, "r²SCAN": 21}, "largest_force_ev_per_angstrom": 0.038, "relaxed_positions_of_atoms_that_moved_over_0.15_angstrom": {"Hf1": [1.27, 8.97, 4.31], "Hf2": [7.62, 11.47, 9.04], "Hf4": [8.03, 9.32, 6.82], "Hf5": [4.65, 8.32, 5.93], "Hf6": [11.25, 3.49, 7.19], "Hf9": [5.86, 8.61, 1.99], "Hf10": [3.68, 6.37, 3.25], "Hf11": [2.49, 0.71, 10.81], "Hf13": [1.38, 3.2, 4.07], "Hf17": [10.34, 7.2, 11.72], "Hf19": [9.49, 8.33, 3.22], "La20": [5.35, 0.06, 6.86], "La21": [10.66, 7.05, 7.05], "La23": [7.55, 6.12, 5.24], "La24": [8.05, 2.72, 7.21], "La26": [2.0, 9.04, 0.79], "La27": [7.2, 5.35, 1.66], "La28": [10.79, 5.23, 4.02], "La29": [10.87, -0.24, 5.95], "La31": [5.08, 2.92, 4.85], "La32": [0.23, -0.06, 2.19], "La33": [8.19, 10.82, 0.68], "La34": [9.46, 2.3, 13.51], "La35": [2.05, 9.81, 7.79], "La36": [7.51, 7.11, 9.54], "La37": [0.9, 4.61, 0.59], "La39": [5.09, 5.06, 7.81], "O40": [10.45, 6.77, 2.16], "O41": [0.17, 6.63, 11.2], "O44": [7.74, 3.15, 12.01], "O45": [2.89, 9.34, 5.49], "O46": [5.87, 6.96, 6.79], "O47": [8.37, 7.35, 7.24], "O48": [0.47, 4.35, 5.59], "O49": [6.16, 12.64, 8.24], "O51": [0.6, 7.32, 5.42], "O52": [10.16, 9.44, 7.47], "O54": [4.78, 2.66, 7.22], "O55": [2.99, 0.41, 7.15], "O56": [2.92, 7.62, 10.64], "O57": [10.19, 1.95, 6.41], "O58": [8.71, -0.27, 7.32], "O59": [9.31, 0.4, 3.06], "O60": [0.65, 10.55, 5.78], "O61": [9.8, 4.81, 6.25], "O62": [6.29, 9.63, 5.76], "O63": [8.63, 4.52, 3.23], "O64": [0.62, 1.19, 4.31], "O65": [9.68, 7.83, 9.88], "O67": [0.39, 8.45, 8.89], "O68": [8.66, 1.73, 9.85], "O69": [-0.23, 9.58, 0.04], "O71": [-0.14, 3.79, 2.8], "O72": [-0.5, 9.62, 3.46], "O73": [8.88, 9.72, 4.82], "O75": [3.68, 6.54, 5.37], "O76": [6.34, 11.34, 10.65], "O77": [8.73, 5.76, 11.24], "O78": [9.66, 7.11, 4.8], "O79": [12.23, 5.32, 7.8], "O80": [9.45, 9.06, 1.31], "O81": [3.44, -0.97, 10.1], "O82": [6.36, 10.57, 2.39], "O83": [0.72, 2.55, 8.08], "O84": [4.38, 9.49, 7.67], "O85": [6.8, 8.7, 0.13], "O86": [2.57, 2.39, 5.54], "O87": [10.09, 3.61, 8.82], "O90": [10.49, 0.51, 12.34], "O91": [1.84, 11.45, 0.79], "O92": [6.91, 1.51, 5.53], "O93": [1.95, 10.68, 3.28], "O94": [10.47, 3.27, 11.53], "O95": [7.19, 4.15, 9.15], "O96": [7.54, 7.55, 2.86], "O97": [4.9, 6.9, 1.42], "O98": [4.2, 1.72, 0.48], "O100": [6.64, 4.3, 6.11], "O101": [4.95, 8.02, 3.8], "O102": [2.77, 2.56, 2.77], "O103": [5.6, 2.25, 2.64], "O104": [2.12, 7.79, 2.87], "O105": [3.49, 1.94, 9.49], "O108": [13.15, 2.04, -0.28], "O109": [3.95, 12.12, 4.48], "Pb110": [7.74, -0.21, 4.39]}}, {"charge": "−2", "unpaired_electrons": 0, "carriers": "on or beside the defect", "lowest_of_the_charges_tried_at_fermi_levels": "above 2.14 eV", "formation_energy_in_r2scan_ev": 10.89, "correction_included_in_hse06_ev": 0.36, "bonds_of_the_added_Pb": "O at 2.16, O at 2.24, O at 2.28 Å", "other_minima": [{"uncorrected_energy_over_this_in_hse06_ev": 0.26, "unpaired_electrons": 0}], "unpaired_electrons_tried_in_either_method": [0, 2], "starts": {"HSE06": 2, "r²SCAN": 41}, "largest_force_ev_per_angstrom": 0.038, "relaxed_positions_of_atoms_that_moved_over_0.15_angstrom": {"Hf1": [1.47, 9.13, 4.37], "Hf2": [7.53, 11.41, 9.1], "Hf4": [8.14, 9.47, 6.7], "Hf5": [4.78, 8.23, 6.07], "Hf10": [3.75, 6.39, 3.31], "Hf11": [2.44, 0.63, 10.82], "Hf19": [9.51, 8.48, 3.34], "La20": [5.32, -0.01, 6.73], "La22": [10.95, 1.31, 10.22], "La23": [7.87, 5.9, 5.18], "La24": [7.93, 2.65, 7.16], "La25": [4.45, 0.13, 2.35], "La26": [1.91, 9.03, 0.81], "La27": [7.4, 5.79, 1.47], "La28": [11.68, 6.01, 3.43], "La31": [5.08, 2.97, 4.87], "La32": [0.12, -0.08, 2.28], "La33": [8.07, 11.12, 0.75], "La34": [9.38, 2.73, 13.56], "La35": [2.1, 9.8, 7.83], "La36": [7.53, 7.07, 9.12], "O40": [9.99, 6.96, 1.77], "O41": [0.27, 6.51, 11.22], "O43": [2.15, 5.26, 4.12], "O45": [3.1, 9.38, 5.57], "O49": [6.13, 12.55, 8.2], "O54": [4.69, 2.67, 7.26], "O55": [2.91, 0.45, 7.08], "O58": [8.86, -0.13, 7.46], "O59": [8.18, 1.23, 2.44], "O60": [0.66, 10.59, 5.66], "O61": [9.56, 4.91, 6.68], "O62": [6.33, 9.61, 5.82], "O63": [8.38, 4.76, 3.18], "O68": [8.46, 1.6, 10.21], "O71": [-0.13, 4.19, 2.75], "O72": [-0.26, 9.08, 3.26], "O73": [9.29, 9.6, 5.05], "O76": [6.12, 11.28, 10.61], "O78": [10.01, 6.9, 4.65], "O80": [9.44, 10.13, 2.26], "O81": [3.41, -1.04, 10.13], "O82": [6.2, 10.66, 2.67], "O84": [4.43, 9.44, 7.78], "O85": [6.92, 8.85, 0.42], "O87": [10.01, 3.18, 8.79], "O89": [4.21, 9.56, 1.16], "O90": [10.54, 0.68, 12.52], "O91": [1.69, 11.35, 0.76], "O92": [6.77, 1.46, 5.52], "O93": [1.95, 10.8, 3.29], "O96": [7.59, 7.75, 3.07], "O99": [4.96, 4.76, 3.2], "O100": [6.59, 4.29, 6.13], "O101": [4.94, 7.99, 3.92], "O102": [2.41, 2.9, 2.5], "O103": [5.35, 2.24, 2.69], "O104": [2.12, 7.76, 2.92], "O105": [3.38, 1.87, 9.45], "O108": [13.11, 1.99, -0.43], "Pb110": [8.07, 0.12, 4.28]}}]}